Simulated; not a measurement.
{"formula": "Sr4LaFe4CrO15", "space_group": "Cm", "property": "refractive index and optical absorption", "method": {"name": "r²SCAN+U by independent particles, moved to HSE06's gap, without excitons, local fields, phonons or spin–orbit coupling", "program": "dft", "known_error": "We have no test on magnets, and in our tests on 54 other crystals with direct gaps over 1.2 eV, it missed the refractive index measured below the gap by 3% on average."}, "notes": ["In a magnet one shift for all transitions is crude, and those within an ion's own shell, which colour many such crystals, are missing. r²SCAN+U misplaces the f levels of La, so the transitions from or to them are unreliable.", "The onsets share the error of HSE06's gap. In our tests on 44 magnetic insulators of 3d metals, HSE06 missed the measured gap, mostly an edge of absorption, by 0.7 eV on average, and was usually too wide.", "The remaining notes are on the crystal's structure and ground state.", "In our tests on oxides, the gap in r²SCAN with a U missed measured ones by 0.5 eV on average, and was about as often too wide as too narrow.", "r²SCAN+U can choose the wrong magnetic order, or give one to a crystal that really has none."], "values": {"refractive_index_at_long_wavelengths": 2.92, "electronic_permittivity": 8.53, "refractive_index_at_589_nm": 3.14, "refractive_index_at_589_nm_by_polarisation": {"along b": 2.27, "nearly perpendicular to the bc plane": 3.27, "at 7° from c": 3.72}, "birefringence_at_long_wavelengths": 0.411, "birefringence_at_589_nm": 1.448, "abbe_number": null, "onset_of_direct_absorption_at_1_per_μm_eV": 1.27, "onset_above_band_gap_eV": 0.0, "onset_of_direct_absorption_at_10_per_μm_eV": 1.4, "direct_absorption_at_589_nm_per_μm": 26, "efficiency_of_an_ideal_solar_cell_0.5_μm_thick_by_direct_absorption_percent": 32.8}, "structure": {"cell": {"a": 16.585, "b": 5.449, "c": 6.728, "beta": 106.21}, "sites": [["Sr", "2a", 0, 0, 0], ["Sr", "2a", 0.1975, 0, 0.8058], ["Sr", "2a", 0.394, 0, 0.5891], ["Sr", "2a", 0.6001, 0, 0.4133], ["La", "2a", 0.7965, 0, 0.2042], ["Fe", "2a", -0.0029, 0, 0.5104], ["Fe", "2a", 0.1938, 0, 0.3029], ["Fe", "2a", 0.6001, 0, 0.8945], ["Fe", "2a", 0.7972, 0, 0.7045], ["Cr", "2a", 0.4066, 0, 0.094], ["O", "2a", 0.0943, 0, 0.3943], ["O", "2a", 0.2876, 0, 0.2069], ["O", "2a", 0.4938, 0, 0.016], ["O", "2a", 0.7022, 0, 0.8186], ["O", "2a", 0.8927, 0, 0.5993], ["O", "4b", 0.045, 0.2523, 0.7066], ["O", "4b", 0.1461, 0.25, 0.1122], ["O", "4b", 0.2432, 0.2477, 0.4983], ["O", "4b", 0.346, 0.2404, 0.9189], ["O", "4b", 0.4358, 0.2421, 0.2948]], "relaxed_in": "r²SCAN+U (U = 2.5 eV on Fe and 1 eV on Cr)", "starting_structure": "a calculated one from the Materials Project"}, "ground_state": {"method": "r²SCAN+U", "program": "dft", "energy_above_hull_meV_per_atom": 44, "magnetic_order": "antiferromagnetic"}, "notes_on_the_results": {"notes": ["Every transition is moved up by 0.62 eV, which makes the least direct gap 1.27 eV, as in HSE06. That is also its band gap, to within 0.02 eV. The calculated cell, of 50 atoms, is nearly 10 copies of a smaller one, whose bands it folds together, so the least direct gap here may be an indirect gap of that smaller cell.", "The transition across r²SCAN+U's least direct gap is weak: its Kane energy 2|p|²/m is 0.15 eV, as a mean over polarisations. No transition at that point up to 3.0 eV higher has a mean Kane energy of 1 eV.", "Some polarisation reaches 1 per μm at 1.27 eV, and at 1.56 eV all of them do, a spread of 0.30 eV. The first polarisation lies along b and the last at 25° from a, 90° apart.", "Up to 8 eV, the mean ε₂, smoothed by 0.1 eV, has peaks of 7.7 at 2.3 eV, 6.2 at 4.0 eV and 2.5 at 7.2 eV.", "Light of 589 nm lies above the direct gap, so the index there is the real part of a complex one, which we haven't tested and which can change fast with the wavelength. The mean index doesn't rise from 656 nm to 486, where it is 2.94 and 2.28, so it has no Abbe number.", "Sunlight (AM1.5G) offers 37.0 mA/cm² above the band gap of 1.26 eV, of which a film 500 nm thick on a mirror, with no reflection at its front, absorbs 36.8. With only the radiative loss of a perfect absorber with that gap, a film's efficiency would be 32.8%."]}, "run_times": {"this_property": ["HSE06 single point with band energies (50 atoms, 24 k-points, bands at 6 k-points, spin-polarised): 2.6 min on 32 vCPUs (AMD EPYC).", "r²SCAN+U single point with independent-particle optics (50 atoms, 81 k-points, 466 bands, k·p interpolation between the k-points, spin-polarised): 8.3 min on 16 vCPUs (AMD EPYC).", "r²SCAN+U single point with independent-particle optics (50 atoms, 81 k-points, 1 k-point for the optics, 176 empty bands, spin-polarised): 4.3 min on 16 vCPUs (AMD EPYC).", "Together these used 4.8 vCPU-hours."]}}